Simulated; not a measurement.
{"formula": "Cu3ZnMn4O12", "space_group": "Im-3", "property": "refractive index and optical absorption", "method": {"name": "r²SCAN+U by independent particles, moved to HSE06's gap, without excitons, local fields, phonons or spin–orbit coupling", "program": "dft", "known_error": "We have no test on magnets, and in our tests on 54 other crystals with direct gaps over 1.2 eV, it missed the refractive index measured below the gap by 3% on average."}, "notes": ["HSE06 can hold up moments and open a false gap in a compound that is really a metal, as many with one d electron or a mixed valence are.", "The onsets share the error of HSE06's gap. In our tests on 44 magnetic insulators of 3d metals, HSE06 missed the measured gap, mostly an edge of absorption, by 0.7 eV on average, and was usually too wide.", "The remaining notes are on the crystal's structure and ground state.", "r²SCAN binds monovalent Cu in oxides too weakly against divalent Cu and the metal, by about 0.1 eV for each Cu atom in our test against measurement. So it makes Cu₂O unstable against CuO and Cu, though the real one is stable.", "r²SCAN+U can choose the wrong magnetic order, or give one to a crystal that really has none."], "caution": "Some of these results are doubtful; see the notes after them.", "structure": {"cell": {"a": 7.16}, "sites": [["Cu", "6b", 0, 0.5, 0.5], ["Zn", "2a", 0, 0, 0], ["Mn", "8c", 0.25, 0.25, 0.25], ["O", "24g", 0, 0.1793, 0.3]], "relaxed_in": "r²SCAN+U (U = 1.7 eV on Mn)", "starting_structure": "a calculated one from the Alexandria database"}, "values": {"refractive_index_at_long_wavelengths": 2.82, "electronic_permittivity": 7.96, "refractive_index_at_589_nm": 3.28, "abbe_number": null, "onset_of_direct_absorption_at_1_per_μm_eV": 2.06, "onset_above_band_gap_eV": 0.72, "onset_of_direct_absorption_at_10_per_μm_eV": 2.71, "direct_absorption_at_589_nm_per_μm": 1.5, "efficiency_of_an_ideal_solar_cell_0.5_μm_thick_by_direct_absorption_percent": 12.4}, "ground_state": {"method": "r²SCAN+U", "program": "dft", "energy_above_hull_meV_per_atom": 86, "magnetic_order": "ferrimagnetic"}, "notes_on_the_results": {"notes": ["Every transition is moved up by 1.27 eV, which makes the least direct gap 1.99 eV, as in HSE06. The band gap in HSE06 is 1.34 eV, and without a phonon or the flip of a spin nothing is absorbed between the two.", "The transition across r²SCAN+U's least direct gap, at Γ, is forbidden or nearly so: its Kane energy 2|p|²/m is under 0.01 eV. The first transition at that point whose mean Kane energy is 1 eV or more lies 0.96 eV higher.", "Up to 9 eV, the mean ε₂, smoothed by 0.1 eV, has peaks of 8.7 at 3.1 eV and 10 at 5.6 eV.", "Light of 589 nm lies above the direct gap, so the index there is the real part of a complex one, which we haven't tested and which can change fast with the wavelength. The index rises by 0.3694 from 656 to 486 nm, for an Abbe number of 6.2, which doesn't count, since the crystal absorbs at or near those wavelengths.", "Sunlight (AM1.5G) offers 34.9 mA/cm² above the band gap of 1.34 eV, of which a film 500 nm thick on a mirror, with no reflection at its front, absorbs 13.2 by direct transitions. With only the radiative loss of a perfect absorber with that gap, a film's efficiency would be 12.4%. That is as uncertain as the absorption near the edge.", "The shift exceeds the gap that it corrects, so the strength of the absorption near the edge is uncertain. Where that absorption is strong, the index is uncertain too, even at long wavelengths. In a magnet one shift for all transitions is crude, and those within an ion's own shell, which colour many such crystals, are missing.", "The remaining notes are on the crystal's structure and ground state.", "The crystal has moments on Cu, which has no U, and in our tests on such compounds so narrow a gap in r²SCAN+U was typically a seventh of HSE06's."]}, "run_times": {"this_property": ["HSE06 single point with band energies (20 atoms, 32 k-points, bands at 1 k-point, spin-polarised): 28 s on 16 vCPUs (Intel Xeon).", "r²SCAN+U single point with independent-particle optics (20 atoms, 6×6×6 k-mesh, 172 bands, k·p interpolation between the k-points, spin-polarised): 93 s on 4 vCPUs (Intel Xeon).", "r²SCAN+U single point with independent-particle optics (20 atoms, 6×6×6 k-mesh, 1 k-point for the optics, 45 empty bands, spin-polarised): 52 s on 4 vCPUs (Intel Xeon).", "Together these used 17 vCPU-minutes."]}}